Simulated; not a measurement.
{"formula": "La3NiInS7", "space_group": "P6_3", "property": "lattice thermal conductivity", "of": {"temperature_K": 300}, "method": {"name": "the phonons' Boltzmann equation with three-phonon, four-phonon and isotope scattering but none by spins, and wave-like tunnelling between branches, on forces from r²SCAN", "program": "The DFT code, phono3py 4.13 and FourPhonon 1.3, with our own scripts for the force constants", "known_error": "In our test of r²SCAN near 300 K on 44 crystals that are bonded in three dimensions, it lay typically 13% above single crystals' measured values and 50% above polycrystals', and one in ten was off by a factor of 2. None of those was a metal or a magnet, or held hydrogen."}, "notes": ["The conductivity is a mean over directions, for the perfect lattice as it is at 0 K, whether or not that survives to this temperature.", "The force constants were fitted to the forces in 58 randomly displaced supercells, with Born charges found by perturbation theory with PBEsol+U, on the crystal as relaxed in that, with a U of 6.2 eV on Ni.", "The forces are those of the antiferromagnetic state that was calculated, at 0 K. Heat that the spins carry is left out, and so is their scattering of phonons. That scattering would lower the lattice's part, above all where the spins are disordered. In our test at 300 K, MnF₂, MnO and MnTe, and NiO and Fe₂O₃ with a U, came out at 0.7 to 1.4 times their measured conductivities, but Cr₂O₃ at 3.4 times.", "The strongest bonds set the cubic forces' share, which says little of a loosely held atom.", "The carriers' medians are weighted by the heat that each mode carries, and that of the free path needn't be the product of the other two. These medians follow whichever modes still carry the heat, so more scattering can raise them.", "Branches are counted from the lowest at each wavevector.", "The phonons' mesh has 225 wavevectors, and a listed mode's share of the heat is that of all its equivalent wavevectors together. The modes nearest Γ also stand for the longer waves that the mesh misses, so their shares, and those of the lowest frequencies, depend on the mesh.", "Tunnelling between branches is in the conductivity, and is left out of the shares of the heat and of the medians.", "The grains' walls are taken to scatter every phonon. The values by axis within one grain have the bulk crystal's tunnelling.", "An element's sites are numbered in the order in which the structure lists them.", "The heat capacity and the diffusivity too are the vibrations' alone.", "Wavevectors q are in the reciprocal axes of the conventional cell.", "The remaining notes are on the crystal's structure and ground state.", "r²SCAN can choose the wrong magnetic order, or give one to a crystal that really has none."], "caution": "The crystal's structure or ground state is in some doubt; see the notes after the results.", "structure": {"cell": {"a": 10.111, "c": 6.391}, "sites": [["La", "6c", 0.1541, 0.3734, 0], ["Ni", "2a", 0, 0, 0.3247], ["In", "2b", "1/3", "2/3", 0.4296], ["S", "2b", "1/3", "2/3", 0.806], ["S", "6c", 0.0809, 0.5642, 0.2648], ["S", "6c", 0.0939, 0.2203, 0.5874]], "relaxed_in": "r²SCAN", "starting_structure": "a measured one from the Crystallography Open Database"}, "values": {"conductivity_W_per_m_K": 1.2, "conductivity_by_axis_W_per_m_K": {"a": 0.99, "b": 0.99, "c": 1.7}, "isotopically_pure_conductivity_W_per_m_K": 1.2, "conductivity_in_100_nm_grains_W_per_m_K": 0.92, "conductivity_by_axis_within_one_100_nm_grain_W_per_m_K": {"a": 0.76, "b": 0.76, "c": 1.2}, "frequency_below_which_heat_is_carried_in_100_nm_grains_cm-1": {"50%": 36, "90%": 101}, "percent_of_heat_by_the_lowest_three_branches_in_100_nm_grains": 66, "lattice_thermal_diffusivity_mm2_per_s": 0.76, "isochoric_heat_capacity_MJ_per_m3_K": 1.63, "heat_carriers": {"median_free_path_nm": 30, "median_speed_km_per_s": 2.0, "median_lifetime_ps": 14, "percent_of_heat_capacity_that_carries_half_the_heat": 0.48}, "frequency_below_which_heat_is_carried_cm-1": {"50%": 31, "90%": 77}, "percent_of_heat_by_frequency_cm-1": {"0 to 20": 17, "20 to 40": 51, "40 to 60": 12, "60 to 80": 10, "80 to 100": 2, "100 to 120": 2, "over 120": 5}, "percent_of_heat_by_branch": {"1": 26, "2": 28, "3": 22, "4": 3, "5": 2, "6": 3, "7 to 72": 17}, "modes_that_carry_the_most_heat": [{"branch": 3, "at": "q = (0, 0, 1/9)", "equivalent_wavevectors": 2, "frequency_cm-1": 24, "speed_km_per_s": 4.2, "lifetime_ps": 57, "percent_of_heat": 9.3}, {"branch": 2, "at": "q = (1/5, 0, 0)", "equivalent_wavevectors": 6, "frequency_cm-1": 19, "speed_km_per_s": 2.3, "lifetime_ps": 35, "percent_of_heat": 6.8}, {"branch": 2, "at": "q = (1/5, 0, 1/9)", "equivalent_wavevectors": 12, "frequency_cm-1": 23, "speed_km_per_s": 2.2, "lifetime_ps": 22, "percent_of_heat": 6.4}, {"branch": 1, "at": "q = (1/5, 0, 1/9)", "equivalent_wavevectors": 12, "frequency_cm-1": 20, "speed_km_per_s": 1.9, "lifetime_ps": 26, "percent_of_heat": 5.7}, {"branch": 1, "at": "q = (1/5, 0, 0)", "equivalent_wavevectors": 6, "frequency_cm-1": 18, "speed_km_per_s": 2.3, "lifetime_ps": 28, "percent_of_heat": 5.5}, {"branch": 3, "at": "q = (1/5, 0, 0)", "equivalent_wavevectors": 6, "frequency_cm-1": 31, "speed_km_per_s": 3.0, "lifetime_ps": 16, "percent_of_heat": 5.1}, {"branch": 3, "at": "q = (1/5, 0, 1/9)", "equivalent_wavevectors": 12, "frequency_cm-1": 39, "speed_km_per_s": 2.9, "lifetime_ps": 10, "percent_of_heat": 5.0}, {"branch": 1, "at": "q = (1/5, 0, 2/9)", "equivalent_wavevectors": 12, "frequency_cm-1": 31, "speed_km_per_s": 2.2, "lifetime_ps": 16, "percent_of_heat": 3.6}], "heat_capacity_weighted_anharmonic_linewidth_percent_of_frequency": 2.8, "cubic_forces_at_classical_thermal_displacements_percent_of_harmonic": 19, "four_phonon_percent_of_heat_carrying_phonons_scattering": 5, "tunnelling_percent_of_conductivity": 16}, "ground_state": {"method": "r²SCAN", "program": "dft", "energy_above_hull_meV_per_atom": 8, "magnetic_order": "antiferromagnetic"}, "notes_on_the_results": {"notes": ["The conductivity would be 5% higher without four-phonon scattering, and unchanged in the relaxation-time approximation.", "Our own correction for the longest sound waves, which phono3py's mesh samples poorly, gives 16% of the conductivity.", "Tunnelling isn't calculated again for the mean values without four-phonon scattering, with one isotope of each element and in grains, but is held at 0.19 W/(m K).", "By the fitted force constants, the lowest optical mode at Γ is 43 cm⁻¹, moving the atoms mostly perpendicular to c, with 85% of its kinetic energy on La and 14% on S; and the lowest mode of the waves that double the cell, at M, is 34 cm⁻¹, moving the atoms mostly perpendicular to c, with 65% of its kinetic energy on La, 19% on S (12% on S2) and 16% on In. Under 40 cm⁻¹ the fit can be off by tens of cm⁻¹, and can hide a weak instability.", "A separate calculation of its harmonic spectrum, by frozen waves, found no imaginary mode at its own wavevectors.", "The remaining notes are on the crystal's structure and ground state.", "Without a U, the gap in r²SCAN of a compound with moments on an open d shell can be several times too narrow."]}, "run_times": {"this_property": ["Drawing of randomly displaced supercells: 2 s on 4 vCPUs (AMD EPYC).", "r²SCAN single point, 62 runs (spin-polarised): from 25 s (72 atoms, 3 k-points) to 4.2 min (120 atoms, 12 k-points) on 16 vCPUs (AMD EPYC), summing to 63 min.", "PBEsol+U single point (24 atoms, 36 k-points, spin-polarised): 54 s on 4 vCPUs (AMD EPYC).", "PBEsol+U single point (24 atoms, 96 k-points, spin-polarised): 42 s on 16 vCPUs (AMD EPYC).", "PBEsol+U relaxation (24 atoms, 36 k-points, spin-polarised, 6 steps): 46 s on 16 vCPUs (AMD EPYC).", "PBEsol+U single point with band energies, 2 runs (24 atoms, 96 k-points, spin-polarised): 56 s (bands at 32 k-points) and 63 s (bands at 35 k-points) on 16 vCPUs (AMD EPYC).", "PBEsol+U DFPT permittivity and Born charges with their ground state (24 atoms, 45 k-points, 288-point k-mesh for the field's response in a reduced basis, spin-polarised): 22 min on 32 vCPUs (Intel Xeon).", "phono3py and FourPhonon, phonon Boltzmann transport with three-phonon scattering and randomly sampled four-phonon processes, after a fit of force constants to given forces (24 atoms, 225 three-phonon q-points): 2.8 min on 16 vCPUs (Intel Xeon).", "Together these used 31 vCPU-hours."]}}